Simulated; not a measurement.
{"formula": "Nb5Ge", "space_group": "Cmmm", "property": "relaxed structure and formation energy", "method": {"name": "r²SCAN", "program": "dft", "known_error": "On alloys and other crystals with few anions or none in our tests, it missed measured formation enthalpies by 0.05 eV per atom and volumes by 1.5% on average. Its competing phases and elements may have used one too. Put on one zero, their energies agreed within 0.13 meV per atom in nine of ten, but about one magnetic run in fifty ended in another state."}, "notes": ["A learned potential took the relaxation's first steps, and DFT finished it. No distortion of lower symmetry was looked for, except any that an order of spins or orbitals brings, so the crystal may be unstable against one.", "The hull is built from a list of measured and predicted phases of these elements, in the same method. Most of those were relaxed by a learned potential and then loosely by DFT, which in a few left the potential's cell as it was.", "In our tests the cohesive energies of 22 transition metals missed by 0.4 eV per atom on average, and a compound carries its elements' errors in proportion.", "The states at the Fermi level are averaged over about 0.1 eV.", "A label such as Nb1 counts that element's sites, in the structure's order.", "The formation energy is relative to bcc Nb and diamond Ge.", "Our list of phases has no other structure of this formula, so none was compared."], "structure": {"cell": {"a": 4.425, "b": 13.628, "c": 3.477}, "sites": [["Nb", "2a", 0, 0, 0], ["Nb", "4i", 0, 0.3335, 0], ["Nb", "4j", 0, 0.1599, 0.5], ["Ge", "2c", 0.5, 0, 0.5]], "relaxed_in": "r²SCAN", "before_relaxation": {"source": "a calculated one from the Alexandria database", "space_group": "Cmmm", "cell": {"a": 4.465, "b": 13.745, "c": 3.476}, "sites": [["Nb", "2a", 0, 0, 0], ["Nb", "4i", 0, 0.3332, 0], ["Nb", "4j", 0, 0.161, 0.5], ["Ge", "2c", 0.5, 0, 0.5]]}}, "values": {"formation_energy_eV_per_atom": -0.189, "energy_above_hull_meV_per_atom": 67, "cohesive_energy_eV_per_atom": 6.2, "band_gap_eV": 0.0, "states_at_fermi_level_per_eV_per_atom": 0.7, "unenhanced_sommerfeld_coefficient_mJ_per_K2_per_mol_of_atoms": 1.66, "density_g_per_cm3": 8.51, "volume_Å3_per_atom": 17.47, "magnetic_order": "none", "dimensions_of_bonding": 3, "is_polar": false, "nearest_neighbours_Å": {"Nb–Nb": 2.79, "Nb–Ge": 2.81}, "neighbours": {"Nb1": "10 Nb (4 at 2.79, 4 at 3.17 and 2 at 3.48 Å) and 4 Ge at 2.81 Å", "Nb2": "12 Nb at 2.82 to 3.48 Å and 2 Ge at 2.86 Å", "Nb3": "12 Nb (8 at 2.79 to 2.94 and 4 at 3.30 to 3.48 Å) and 2 Ge at 3.11 Å", "Ge": "12 Nb (4 at 2.81, 4 at 2.86 and 4 at 3.11 Å)"}, "shortest_distances_of_other_pairs_Å": {"Ge–Ge": 3.48}, "lowest_mixture_of_other_formulas": [{"formula": "Nb2Ge", "space_group": "Pnma", "share_of_atoms": 0.5, "formation_energy_eV_per_atom": -0.511, "structure_is_from": "Alexandria"}, {"formula": "Nb", "share_of_atoms": 0.5}], "energy_above_that_mixture_meV_per_atom": 67}, "notes_on_the_results": {"notes": ["The relaxed crystal is itself among the listed phases, one from Alexandria.", "No lower state came from starting with parallel or opposed spins."]}, "run_times": {"relaxation_and_ground_state": ["The learned potential PET-MAD, first guess at the structure, which DFT may not use (6 atoms): 10 s on 4 vCPUs (Intel Xeon).", "r²SCAN single point, 10 runs: from 8 s (6 atoms, 80 k-points, spin-polarised) to 23 s (12 atoms, 160 k-points, spin-polarised, light settings) on 4 vCPUs (AMD EPYC), summing to 2.1 min.", "r²SCAN single point, 2 runs (12 atoms, spin-polarised, light settings): 11 s (192 k-points) and 11 s (168 k-points) on 16 vCPUs (AMD EPYC).", "r²SCAN relaxation (6 atoms, 336 k-points, 6 steps): 16 s on 4 vCPUs (AMD EPYC).", "r²SCAN relaxation (6 atoms, 864 k-points, 5 steps): 8 s on 16 vCPUs (AMD EPYC).", "r²SCAN single point with band energies (6 atoms, 384 k-points, bands at 358 k-points): 8 s on 16 vCPUs (AMD EPYC).", "Together these used 20 vCPU-minutes."]}}